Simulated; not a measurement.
{"formula": "Au2Ga13", "space_group": "P-1", "property": "Mössbauer parameters", "of": {"nucleus": "197Au"}, "method": {"name": "r²SCAN", "program": "dft", "known_error": "Those of linear gold(I) were 11 to 38% too small, and those of square-planar gold(III) up to 1.9 mm/s off, most of all where the measured one is near zero."}, "notes": ["Spin–orbit coupling is left out, which can move the gradients at and beside Au. In our tests it moved some heavy elements' by next to nothing, and Bi's in Bi₂Se₃ by over half.", "The line was fitted to shifts from −1.47 to +2.45 mm/s, so one outside that range may be further off."], "caution": "The crystal's structure or ground state is in some doubt; see the notes after the results.", "structure": {"cell": {"a": 6.122, "b": 6.167, "c": 8.65, "alpha": 58.58, "beta": 85.39, "gamma": 81.36}, "sites": [["Au", "2i", 0.2059, 0.8173, 0.3648], ["Ga", "1a", 0, 0, 0], ["Ga", "2i", 0.0817, 0.4407, 0.6901], ["Ga", "2i", 0.1191, 0.313, 0.1566], ["Ga", "2i", 0.2079, 0.07, 0.5469], ["Ga", "2i", 0.3392, 0.6387, 0.885], ["Ga", "2i", 0.4352, 0.0718, 0.8389], ["Ga", "2i", 0.4681, 0.4232, 0.372]], "relaxed_in": "r²SCAN", "starting_structure": "a calculated one from the Alexandria database"}, "values": {"sites": {"Au": {"isomer_shift_mm_per_s": null, "quadrupole_splitting_mm_per_s": 1.51, "Vzz_1e21_V_per_m2": 13.9, "asymmetry": 0.38, "Vzz_axis": "at 84° to its shortest bond (to Ga)"}}}, "ground_state": {"method": "r²SCAN", "program": "dft", "energy_above_hull_meV_per_atom": 103, "magnetic_order": "none"}, "notes_on_the_results": {"notes": ["The parameters are for atoms at rest. Velocities are for the γ ray of 77.3 keV. The splitting has the sign of eQVzz, for the ground level's tabulated quadrupole moment Q of +547 mb (Stone, IAEA, INDC(NDS)-0833, 2021).", "At Au the isomer shift comes out as +3.74 mm/s.", "By Löwdin's projections in the DFT code, Au's d orbitals hold 9.51 electrons, and dxy + dx²−y² − (dxz + dyz)/2 − dz² is −0.05, with z along the axis of Vzz. These counts move charge from anions to cations, so they compare only between sites with like neighbours, and to about 0.03 electron. A positive imbalance makes Vzz more positive, but uneven p orbitals, which aren't counted, often outweigh it.", "The isomer shift is against a source in Pt, from the density at the nucleus by a straight line that is fitted to the measured shifts of 12 sites. It misses those by nearly a fifth of their range, so the shift isn't given as a value.", "The remaining notes are on the crystal's structure and ground state.", "The crystal's relaxation moved far from the starting structure."]}, "run_times": {"this_property": ["r²SCAN single point with electric field gradients (15 atoms, 768 k-points): 70 s on 16 vCPUs (Intel Xeon).", "r²SCAN single point with electric field gradients on a coarser k-mesh as a check (15 atoms, 336 k-points): 35 s on 16 vCPUs (Intel Xeon).", "r²SCAN single point (15 atoms, 320 k-points): 64 s on 16 vCPUs (Intel Xeon).", "Together these used 45 vCPU-minutes."]}}